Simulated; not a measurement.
{"title": "A matched pair for the selective deposition of Ru: RuCpEt(CO)₂, with BuSH as the inhibitor, on TiN(100) and on Si₃N₄", "precursor": "RuCpEt(CO)₂ [dicarbonyl(cyclopentadienyl)(ethyl)ruthenium]", "inhibitor": "BuSH [butanethiol]", "co-reactant": "H₂ [hydrogen]", "series": ["Selective deposition: each precursor, after BuSH [butanethiol], on two surfaces. The first is bare TiN(100), and the second is amorphous Si₃N₄ with 4.3 NH₂ and 4.3 NH per nm²", "Selective deposition: RuCpEt(CO)₂ [dicarbonyl(cyclopentadienyl)(ethyl)ruthenium], after each inhibitor, on two surfaces. The first is bare TiN(100), and the second is amorphous Si₃N₄ with 4.3 NH₂ and 4.3 NH per nm²"], "method": "Plane-wave PAW DFT, on periodic slabs. Learned potentials quenched any glass and proposed the poses and paths, and r²SCAN+rVV10 refined the lowest, so it gives the structures, bond lengths and charges. The other functionals' energies are single points on those structures, with hybrids only where the slab has a gap. A lower pose or path may exist, and only a few sorts of first reaction were searched. On a layer those were up to three sorts at what is left of the surface, and one attack on the inhibitor.", "known_errors": "Such calculations failed our test of whether they predict a measured selectivity. A kinetic rule, which we fixed beforehand, turned their energies into a call of growth on one surface, on the other, or with no selectivity. It was right for 22 of 50 published cases (44%), where always saying “no selectivity” is right for 25. Of the 25 selective cases it got 6 and had 3 backwards, and it called 9 of the other 25 selective. Where all the functionals agreed it was right for 19 of 38. On 24 further cases it got 11, as does that same guess. This tests the slabs, the energies and that rule together, and says nothing of any one energy's accuracy. The simpler comparisons of rates that are given here weren't tested themselves, and neither they nor the methods' agreement should be read as a forecast of whether or where a film grows. Each surface is one small, ideal patch, which is taken to stay as it is. A rate is that of the most reactive site that was found, however scarce, so a face with few such sites can seem as reactive as one with many. Steps, grain boundaries, dirt, later reactions, the precursor's decomposition in the gas and the growth of nuclei are left out, so a ratio of first steps' rates isn't a film's selectivity. This method's transition states missed our check against measurements: r²SCAN+rVV10 put 18 of 19, mostly of small molecules on silicon and metals, lower against the gas than experiments do, and was off by 0.38 eV on average (76% of their mean size, or 3.7 decades in a rate at 250 °C), and rev-vdW-DF2 by 0.30 eV (59%). A second check judged r²SCAN+rVV10's mean errors by pass marks that we fixed beforehand. Its measurements are mostly of small molecules, and its desorptions mostly of weakly bound ones, near 200 K. The 55 free-energy barriers to desorption from metals were 22% off, mostly too high, which passes, but is no better than guessing one value for all (rev-vdW-DF2 was 30% off, mostly too low, and misses). Without Au and Ag r²SCAN+rVV10's error is 32%, which would miss. The 31 on bare oxides and graphite were 18% off, which passes (rev-vdW-DF2 was 29% off, and misses). The 20 prefactors of desorption were 1.5 decades off, mostly too high, which only just passes, but is no better than guessing one value for all. The 16 free-energy barriers to a first reaction on metals were 26% off, mostly too low, which misses (rev-vdW-DF2 was 26% off, mostly too low, and misses). The 14 free-energy barriers to a layer's decomposition on metals were 51% off, mostly too high, which misses, and is no better than guessing one value for all (rev-vdW-DF2 was 50% off, and misses). The worst was four times too high, in a perfect layer that left its fragments no free site, and 3 more layers gave no value. The 10 chances that a precursor reacts at a collision were 4.2 decades off, too high in 8, which misses, and is no better than guessing one value for all (rev-vdW-DF2 was 4.0 decades off, too high in 8, and misses). About half of those references are our estimates from the dose that saturates a face, whereas the calculation is for its best site. The 12 chances that H₂ or CH₄ reacts at a collision with a metal were 1.6 decades off, too high in 12, which passes (rev-vdW-DF2 was 1.0 decades off, too high in 10, and passes). The 43 full layers' densities were 27% off, which misses. On metals the outcome was right for 42 of 43 molecules that react on heating, and 18 of 27 that leave whole, which misses. Another 5 of its slowest cases hadn't ended. No rate was checked for a precursor of Mo, Ru or Hf, on a native oxide, or for any precursor on a layer. The Si₃N₄ slab isn't in its lowest form. The values here count from the slab as it was prepared, unless they say otherwise.", "definitions": "Energies are electronic ones, in eV, with no zero-point term. A binding energy, a top and a reaction energy count from the surface and the molecule apart, and are negative where they lie lower. A reaction's top is its highest saddle, or what stands in for one, and its products may lie higher still. Its barrier is that top above the whole molecule's bound state, as it's given. No barrier was searched between that state and the gas or a path's start, so the desorption barrier is taken as the binding's size. A reaction's values are those of the site where its path was followed, and its product may lie lower at another. A table of the fastest reaction's rates takes each method's own fastest at each temperature. But on a layer each reaction's way in from the gas was followed too, and gives the top where it's the harder step. A layer's loss counts from the intact layer, with any co-reactant apart. It's that of one of the better-held molecules, so a weaker one may go sooner, and the last ones later. A method that has no value for it is given r²SCAN+rVV10's in the fates. Those and the uptakes are a freshly dosed layer's, before any co-reactant. A star marks what is bound to the surface, and ·H a molecule or ligand that has taken up a hydrogen.", "rates": {"about": "Rates are by transition-state theory, from each named method's energies on r²SCAN+rVV10's structures, with a value for each temperature. The spread is the range of the methods' logarithms. rev-vdW-DF2 and optB88-vdW are close kin, so their agreement shows little. Gases are ideal, with their translation, rigid rotation, symmetry number and spin. Calculated vibrations are r²SCAN+rVV10's harmonic ones, of the whole molecule and of the surface's light atoms that it engages. A small imaginary one counts as real, and any under 50 cm⁻¹ is raised to that. Estimated vibrations come from a rule of ours, which turns a gas's rigid motions into soft vibrations and is fitted to calculated ones, so their prefactors are only typical ones. On 919 calculated states, most of them outside that fit, it misses the free energy's thermal part by 12% on average (about 13-fold in a rate at 280 °C), and by far more with bulky ligands, so it's shifted to match a like calculated state where there is one. For a bulky precursor that is bonded or reacting on an insulator's layer, that shift instead comes from fits of ours to how tightly its structure is held, made on about 4,000 calculated states. With each face left out in turn, they miss those states' thermal part by 5% on average (about threefold in a rate at 250 °C). They're less sure in the most crowded states, and at a top that is no saddle. On a conductor's layer the same fits are used, and are less sure, since they were made on insulators. They're corrected there by half of their mean miss on the clean face, for that precursor or else for others. Every site is taken to cover 0.2 nm², to match the calculated one, to ignore its neighbours and to trap each molecule that strikes it while it's empty. Desorption follows from that by detailed balance. “At once” marks a constant over kT/h, about 10¹³ s⁻¹, where this theory fails and no spread is given. A reaction's rate is how fast an unreacted site is converted for good, if that were its only reaction. A product can fall back until its by-product leaves, or until a further step uses it up, which is assumed to take a second. Only the time that a site spends unreacted is counted, so a rate can exceed that step's. A layer's group that leaves as a molecule counts as lost only once it's in the gas. An H atom that splits off an arriving molecule on a metal is assumed not to return. The rate includes the wait for a molecule, so it can't exceed the collisions, and methods that all reach that limit may still differ on the barrier. Tunnelling, other conformers and a weakly bound molecule's free gliding are left out, so the spread isn't the whole error. These are single steps on an ideal face, and not rates of growth.", "celsius": [150, 250, 350], "pressures_Pa": {"inhibitor": 100, "co-reactant": 100}}, "surfaces": {"TiN(100)": {"is": "bare TiN(100)", "work_function_eV": {"r²SCAN+rVV10": 2.79}}, "Si₃N₄": {"is": "amorphous Si₃N₄ with 4.3 NH₂ and 4.3 NH per nm²", "note": "This is one patch of 1.2 nm² of one glass, whose sites differ from each other and from other patches'. Its top has tetrahedra that share an edge, which may be unusually reactive.", "slab's_band_edges_from_the_vacuum_eV": {"r²SCAN+rVV10": {"highest_filled": -4.53, "lowest_empty": -0.76}, "HSE06-D3(BJ)": {"highest_filled": -5.15, "lowest_empty": -0.75}}}}, "precursor_on_the_clean_surfaces": {"TiN(100)": {"whole_molecule": {"held_by": "4 bonds between its C and the face's Ti and 2 bonds between its O and the face's Ti", "shortest_distances_Å": {"its C to the face's Ti": 2.24, "its O to the face's Ti": 2.13}, "its_most_stretched_bond": "C–O, by 7%", "bader_charge_of_the_bound_molecule_e": -1.21, "binding_energy_eV": {"r²SCAN+rVV10": -1.76, "rev-vdW-DF2": -1.28, "optB88-vdW": -1.52, "spread": "0.48 eV (27%)"}, "vibrations": "calculated", "desorption": {"log10_prefactor_per_second_at_250_C": 19.5, "log10_rate_constant_per_second": {"r²SCAN+rVV10": [-1.1, 2.9, 5.5], "rev-vdW-DF2": [4.6, 7.5, 9.4], "optB88-vdW": [5.1, 7.4]}}}, "fastest_reaction_by_r²SCAN+rVV10_at_250_C": {"equation": "RuCpEt(CO)₂ → Ru(C₅H₅)(CO)₂* + Et*", "doubts": ["Some of these results are doubtful; see the notes after them."], "sort": "scission of its Ru–Et bond", "lengths_at_its_top_Å": {"Ru–C, parting": 2.69}, "bader_charge_of_the_gas's_atoms_at_its_end_e": -1.23, "vibrations": "calculated", "log10_prefactor_per_second_at_250_C": 15.3, "notes_on_the_results": {"doubts": ["Its reaction energy is that of a lower form of the product, to which no way was calculated."]}}, "other_reactions": [{"equation": "RuCpEt(CO)₂ → RuC₉H₁₀O₂*, with new covalent bonds", "doubts": ["Some of these results are doubtful; see the notes after them."], "notes_on_the_results": {"doubts": ["At 250 °C its product mostly falls back.", "Its saddle is very loose, or another motion's."]}}, {"equation": "RuCpEt(CO)₂ → Ru(C₅H₅)Et(CO)* + CO*", "doubts": ["Some of these results are doubtful; see the notes after them."], "notes_on_the_results": {"doubts": ["At 250 °C its product mostly falls back.", "Its reaction energy is that of a lower form of the product, to which no way was calculated."]}}, {"equation": "RuCpEt(CO)₂ → C₉H₉O₂Ru* + H*, by C–H scission, with the H going to the face's N", "notes_on_the_results": {"doubts": ["At 250 °C its product mostly falls back."]}}]}, "Si₃N₄": {"doubts": ["Some of these results are doubtful; see the notes after them."], "whole_molecule": {"held_by": "no bond or hydrogen bond, going by distances", "shortest_distances_Å": {"its C to the face's H": 2.48}, "bader_charge_of_the_bound_molecule_e": -0.03, "binding_energy_eV": {"r²SCAN+rVV10": -0.81, "rev-vdW-DF2": -0.7, "optB88-vdW": -0.93, "HSE06-D3(BJ)": -0.91, "ωB97M-V": -0.87, "spread": "0.23 eV (28%)"}, "vibrations": "calculated", "desorption": {"log10_prefactor_per_second_at_250_C": 17.7, "log10_rate_constant_per_second": {"r²SCAN+rVV10": [9.3, 10.9, 12.0], "rev-vdW-DF2": [10.6, 12.0, 12.9], "optB88-vdW": [7.9, 9.8, 11.0], "HSE06-D3(BJ)": [8.2, 11.2], "ωB97M-V": [8.6, 10.4, 11.5]}}}, "fastest_reaction_by_r²SCAN+rVV10_at_250_C": {"equation": "RuCpEt(CO)₂ → RuC₉H₁₀O₂*, with new covalent bonds", "doubts": ["Some of these results are doubtful; see the notes after them."], "sort": "a reaction in which the face's Si–N bond parts", "lengths_at_its_top_Å": {"Si–N, parting": 1.85, "O–Si, forming": 2.31, "C–N, forming": 1.51}, "bader_charge_of_the_gas's_atoms_at_its_end_e": -0.51, "vibrations": "calculated", "log10_prefactor_per_second_at_250_C": 11.1, "notes_on_the_results": {"doubts": ["By r²SCAN+rVV10 at 250 °C its product mostly falls back, so its rate rests on the assumed further step, and would be higher if that is quicker."]}}, "other_reactions": [{"equation": "N–H* + RuCpEt(CO)₂ → N–RuEt(CO)₂* + CpH", "r²SCAN+rVV10": {"reaction_energy_with_the_by_product_in_the_gas_eV": 1.13}}, {"equation": "N–H* + RuCpEt(CO)₂ → N–Ru(C₅H₅)(CO)₂* + C₂H₆", "r²SCAN+rVV10": {"reaction_energy_with_the_by_product_in_the_gas_eV": 0.97, "the_same_with_the_product_settled_to_a_lower_form_which_the_rates_do_not_use_eV": 0.62}}, {"equation": "RuCpEt(CO)₂ → Ru(C₅H₅)Et(CO)* + CO", "doubts": ["Its top is the highest structure on the lowest way through all that DFT's search calculated, and may be no true saddle."], "r²SCAN+rVV10": {"reaction_energy_with_the_by_product_in_the_gas_eV": 0.75}}], "notes_on_the_results": {"doubts": ["D3's coefficients for Ru switch near these structures, by a step of about 0.13 eV for each such atom, so HSE06-D3(BJ)'s values are less sure."]}}}, "inhibitor_on_the_clean_surfaces": {"TiN(100)": {"whole_molecule": {"held_by": "1 bond between its S and the face's Ti", "shortest_distances_Å": {"its S to the face's Ti": 2.68}, "bader_charge_of_the_bound_molecule_e": -0.04, "binding_energy_eV": {"r²SCAN+rVV10": -1.06, "rev-vdW-DF2": -0.93, "optB88-vdW": -1.07, "spread": "0.14 eV (13%)"}, "vibrations": "calculated", "desorption": {"log10_prefactor_per_second_at_250_C": 17.6, "log10_rate_constant_per_second": {"r²SCAN+rVV10": [6.0, 8.3, 9.8], "rev-vdW-DF2": [7.6, 9.6, 10.8], "optB88-vdW": [5.9, 8.2, 9.7], "spread": [1.4, 1.1]}}}, "fastest_reaction_by_r²SCAN+rVV10_at_250_C": {"equation": "BuSH → SBu* + H*, by S–H scission, with the H going to the face's N", "doubts": ["Some of these results are doubtful; see the notes after them."], "sort": "scission of its S–H bond at the face's N", "lengths_at_its_top_Å": {"S–H, parting": 1.55, "H–N, forming": 1.45}, "bader_charge_of_the_gas's_atoms_at_its_end_e": -0.27, "vibrations": "calculated and estimated", "log10_prefactor_per_second_at_250_C": 13.4, "notes_on_the_results": {"doubts": ["By r²SCAN+rVV10 at 250 °C its H could return within a second, so its rate holds only if that H is carried off."]}}, "other_reactions": [{"equation": "BuSH → SBu* + H*, by S–H scission, on the face's metal atoms"}, {"equation": "BuSH → SH* + C₄H₉*"}]}, "Si₃N₄": {"whole_molecule": {"held_by": "1 hydrogen bond between its H and the face's N and 1 hydrogen bond between its S and the face's H", "shortest_distances_Å": {"its H to the face's N": 2.03, "its S to the face's H": 2.5}, "bader_charge_of_the_bound_molecule_e": -0.04, "binding_energy_eV": {"r²SCAN+rVV10": -0.77, "rev-vdW-DF2": -0.71, "optB88-vdW": -0.87, "HSE06-D3(BJ)": -0.88, "ωB97M-V": -0.77, "spread": "0.17 eV (22%)"}, "vibrations": "calculated", "desorption": {"log10_prefactor_per_second_at_250_C": 17.4, "log10_rate_constant_per_second": {"r²SCAN+rVV10": [9.4, 10.9, 11.9], "rev-vdW-DF2": [10.1, 11.5, 12.4], "optB88-vdW": [8.2, 9.9, 11.1], "HSE06-D3(BJ)": [8.0, 9.8, 11.0], "ωB97M-V": [9.4, 10.9, 11.9], "spread": [2.1, 1.4]}}}, "fastest_reaction_by_r²SCAN+rVV10_at_250_C": {"equation": "NH₂* + BuSH → SBu* + NH₃", "sort": "condensation of its S–H with the face's N–H group", "lengths_at_its_top_Å": {"S–H, parting": 2.42, "H–N, forming": 1.02, "Si–S, forming": 2.84}, "reaction_energy_with_the_by_product_in_the_gas_eV": {"r²SCAN+rVV10": -0.19, "rev-vdW-DF2": -0.22, "optB88-vdW": -0.29, "HSE06-D3(BJ)": -0.34, "ωB97M-V": -0.2, "spread": "0.15 eV (79%)"}, "the_same_with_the_product_settled_to_a_lower_form_which_the_rates_do_not_use_eV": {"r²SCAN+rVV10": -0.32, "rev-vdW-DF2": -0.33, "optB88-vdW": -0.42, "HSE06-D3(BJ)": -0.46, "ωB97M-V": -0.36, "spread": "0.14 eV (44%)"}, "desorption_barrier_of_the_by_product_eV": {"r²SCAN+rVV10": 0.54, "rev-vdW-DF2": 0.51, "optB88-vdW": 0.57, "HSE06-D3(BJ)": 0.56, "ωB97M-V": 0.55, "spread": "0.06 eV (11%)"}, "vibrations": "calculated", "log10_prefactor_per_second_at_250_C": 11.6}, "other_reactions": [{"equation": "BuSH → SBu* + H*, by S–H scission, opening one of the face's Si–N bonds", "notes_on_the_results": {"doubts": ["At 250 °C its product mostly falls back."]}}]}}, "inhibitor_layers": {"TiN(100)": {"form": "a layer of C₄H₉S from BuSH, held by S–Ti bonds (BuSH → C₄H₉S* + ½ H₂)", "doubts": ["Some of these results are doubtful; see the notes after them."], "molecules_per_nm2": 5.6, "height_Å": 7.6, "bonds_to_the_face": {"S–Ti": {"for_each_molecule": 1.8, "mean_Å": 2.59}}, "share_of_the_face_hidden_from_above": 1.0, "widest_opening_from_above_Å": 0.1, "widest_opening_with_one_missing_Å": 0.3, "energy_of_adding_the_first_eV": {"r²SCAN+rVV10": -1.57, "rev-vdW-DF2": -1.33, "optB88-vdW": -1.49, "spread": "0.24 eV (15%)"}, "loss_by_heat": {"equation": "C₄H₉S* → C₄H₉* + S*", "doubts": ["Like thiolates on this face pass their alkyl to a neighbour's S, over far lower tops. No such path was calculated here, so the layer may go sooner than this.", "Some of these results are doubtful; see the notes after them."], "reaction_energy_eV": {"r²SCAN+rVV10": 2.25, "rev-vdW-DF2": 2.47, "optB88-vdW": 2.38, "spread": "0.22 eV (10%)"}, "vibrations": "calculated and estimated", "notes_on_the_results": {"doubts": ["By r²SCAN+rVV10 at 250 °C its product mostly falls back, so its rate of crossing is an upper limit on its decomposing by this path.", "A stretch of its way has no located saddle, and a higher one may lie there.", "In C₄H₉S* → C₄H₉* + S* nothing was followed to the gas. Its products lie where the path ended, which may be far above their lowest places. So the molecule may decompose nearly as fast as it crosses that top.", "The layer is crowded, in that its weakest molecule gains up to 0.6 eV less than a lone one in r²SCAN+rVV10. Any one molecule's loss can relieve that, so a fast loss may only thin the layer."]}}, "loss_by_H₂": {"equation": "C₄H₉S* + H₂ → BuSH + H* (one of its paths)", "doubts": ["Some of these results are doubtful; see the notes after them."], "vibrations": "calculated", "notes_on_the_results": {"doubts": ["A stretch of its way has no located saddle, and a higher one may lie there.", "This is of H₂'s binding. No bound state of the whole molecule was found.", "The layer is crowded, in that its weakest molecule gains up to 0.6 eV less than a lone one in r²SCAN+rVV10. Any one molecule's loss can relieve that, so a fast loss may only thin the layer."]}}, "notes_on_the_results": {"doubts": ["The program warned of the cell with 8 molecules (density in vacuum).", "The program warned of the cell with 10 molecules (density in vacuum).", "The program warned of the cell with 11 molecules (density in vacuum)."]}}, "Si₃N₄": {"height_Å": 4.0, "bonds_to_the_face": {"S–Si": {"for_each_molecule": 1.0, "mean_Å": 2.16}}, "share_of_the_face_hidden_from_above": 0.75, "widest_opening_with_one_missing_Å": 5.9, "face's_protons_left_in_the_cell": {"N–H": 9}, "energy_of_adding_the_first_eV": {"r²SCAN+rVV10": -0.42, "rev-vdW-DF2": -0.42, "optB88-vdW": -0.54, "HSE06-D3(BJ)": -0.61, "ωB97M-V": -0.45, "spread": "0.19 eV (45%)"}, "notes_on_the_results": {"doubts": ["By r²SCAN+rVV10 this form wouldn't be taken up in 100 s at 100 Pa and then stay for a second, between 100 and 300 °C, so the layer may not form."]}}}, "precursor_on_a_full_layer": {"TiN(100)": {"cell": "1.78 nm², with 300 atoms in the slab and its layer, 2×2 k-points and a cutoff of 540 eV", "not_searched": ["The clean face's reaction RuCpEt(CO)₂ → C₉H₉O₂Ru* + H*, by C–H scission, with the H going to the face's N wasn't searched here.", "The clean face's reaction RuCpEt(CO)₂ → RuC₉H₁₀O₂*, with new covalent bonds wasn't searched here."], "whole_molecule": {"held_by": "no bond or hydrogen bond, going by distances", "shortest_distances_Å": {"its O to an inhibitor's H": 2.54}, "height_of_its_Ru_above_the_undisturbed_layer's_highest_heavy_atom_Å": 3.7, "bader_charge_of_the_bound_molecule_e": -0.01, "binding_energy_eV": {"r²SCAN+rVV10": -0.38, "rev-vdW-DF2": -0.32, "optB88-vdW": -0.51, "spread": "0.19 eV (50%)"}, "vibrations": "estimated", "desorption": {"log10_rate_constant_per_second": {"r²SCAN+rVV10": ["at once", "at once", "at once"], "rev-vdW-DF2": ["at once", "at once", "at once"], "optB88-vdW": ["at once", "at once", "at once"]}}}, "notes_on_the_results": {"doubts": ["The search met a form of the layer that lies 0.61 eV below the one that it was given, and its energies count from that."]}}, "Si₃N₄": "It wasn't calculated, since this layer isn't shown to stay at any of these temperatures, by any of the methods."}, "precursor_on_a_layer_with_one_molecule_missing": {"Si₃N₄": "It wasn't calculated, since this layer isn't shown to stay at any of these temperatures, by any of the methods."}, "comparison": {"about": "These are calculated steps on ideal slabs, and no forecast of whether or where a film grows, even where the methods agree. A rule that we built on such steps called 22 of 50 published cases of selective deposition rightly (44%), where always saying “no selectivity” gets 25. What follows comes from the same states as the rates above. The precursor's uptake is how often an empty site gains it for at least a second. Where the bound molecule stays that long, every collision is assumed to count, less any that a calculated saddle before that state turns back. Otherwise it's the collisions times the chance of its likeliest reaction that leaves its central atom there. It has a range where a product can fall back or carry that atom off, or where the whole molecule, if it ignored its neighbours, would fill most sites but leaves within a second, as the further step that uses that state up takes a second or no time. Where r²SCAN+rVV10 has a by-product leave within that second, its calculated exit is the further step, and gives no range. By our own criterion the inhibitor stays where a lone molecule takes the layer's form within 100 s at 100 Pa, and then can't return to the gas within a second. A form that loses an H to a metal, or an acidic one to a bare metallic nitride's N or a metal's adsorbed O (whose hop to the metal is assumed), stays instead unless it's over 0.2 eV uphill in free energy, with that H adsorbed or gone as H₂ at 0.1 Pa, and always where we lack the H's energy. The layer is then taken to be complete, unless heat removes one of its molecules, or takes one over the top of a scission on a metal (other than a β hydrogen's), within a second, which may only thin it, and the precursor then has no rate. Nor has it where a form that wouldn't last crosses such a top, or loses one of two fragments other than H, sooner than it returns to the gas. Otherwise, where no form stays the surface is taken to be clean, though a few molecules may still break there, and where only another form does, whose layer wasn't calculated, the precursor has no rate. A layer is full by our own cut-off on what a further molecule gains, and a missing molecule's site is as it was before the inhibitor came. Further bonds, cross-links and reactions of a molecule's leftover ligands are left out, and only a few sorts of loss were searched. A form that has given off a by-product is assumed not to return, though on a hydroxylated oxide it might, by taking a neighbouring OH's proton.", "the_inhibitor's_fate": {"TiN(100)": {"note": "These leave out a possible way of decomposing, which wasn't searched.", "r²SCAN+rVV10": ["stays", "stays", "stays"], "rev-vdW-DF2": ["stays", "stays", "stays"], "optB88-vdW": ["stays", "stays", "stays"]}, "Si₃N₄": {"r²SCAN+rVV10": ["reacts too slowly to stay", "reacts too slowly to stay", "reacts too slowly to stay"], "rev-vdW-DF2": ["reacts too slowly to stay", "reacts too slowly to stay", "reacts too slowly to stay"], "optB88-vdW": ["reacts too slowly to stay", "reacts too slowly to stay", "reacts too slowly to stay"], "HSE06-D3(BJ)": ["reacts too slowly to stay", "reacts too slowly to stay", "reacts too slowly to stay"], "ωB97M-V": ["reacts too slowly to stay", "reacts too slowly to stay", "reacts too slowly to stay"]}}, "log10_of_the_precursor's_uptake_on_TiN(100)_over_that_on_Si₃N₄": {"without the inhibitor": {"r²SCAN+rVV10": [11.9, "10.4 to 11.8", "8.4 to 12.1"], "rev-vdW-DF2": ["8.5 to 10.5", "7.1 to 10.6", "6.0 to 8.1"], "optB88-vdW": ["9.4 to 10.5", "7.9 to 9.7", "6.9 to 8.2"], "spread": [3.4, 3.3, 4.0]}}, "at_250_C": {"the inhibitor": "By r²SCAN+rVV10, on TiN(100) the inhibitor stays, and on Si₃N₄ it reacts too slowly to stay. On TiN(100) the layer's form lasts only if the H that it loses is carried off. On TiN(100) the layer may decompose far sooner than calculated, by a scission that wasn't searched. On Si₃N₄ the inhibitor would react in about 10^4.7 s, so a longer dose or a slightly lower barrier would leave some of it.", "without the inhibitor": "By r²SCAN+rVV10, on TiN(100) the precursor is taken up by reacting (RuCpEt(CO)₂ → Ru(C₅H₅)(CO)₂* + Et*), at about 10^3 s⁻¹, or at about 10^4 s⁻¹ if the whole molecule, which fills most sites but leaves within a second, is used up at once. On TiN(100) that uptake is an empty site's, but most sites hold the whole molecule, and so react at about 10^1 s⁻¹. On Si₃N₄ the precursor is taken up by reacting (RuCpEt(CO)₂ → RuC₉H₁₀O₂*, with new covalent bonds), at about 10^-8 s⁻¹. Its calculated uptake is at least tenfold faster on TiN(100) by all 3 methods."}}, "run_times": {"about": "Measured hours of all the calculations that this pair draws on, most of which other records share. A card is a GPU.", "programs": ["dft", "dft", "PET-MAD-S 1.6.0", "simple-dftd3 1.7"], "r²SCAN+rVV10": {"core_hours": 3238.06, "card_hours": 1.16}, "rev-vdW-DF2": {"core_hours": 284.72}, "optB88-vdW": {"core_hours": 288.68}, "HSE06-D3(BJ)": {"core_hours": 7.35, "card_hours": 0.14}, "ωB97M-V": {"core_hours": 24.61, "card_hours": 0.27}, "searches, and other runs": {"core_hours": 1269.88, "card_hours": 0.36}}}